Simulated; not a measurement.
{"formula": "SrPd2SnBi", "space_group": "P4/nmm", "property": "orbital make-up of the electronic states", "method": {"name": "r²SCAN, with Löwdin's projections of the states", "program": "our DFT code", "known_error": "In our tests on 61 crystals, our DFT code and VASP agreed within 0.05 eV on a centre and 1 point on a share nine times in ten, but another choice of orbitals often changes a share by 10 to 60% of itself, and typically moves a centre by 0.1 eV, or by 0.3 for an early metal's d and 0.7 for a metal's p."}, "notes": ["Our DFT code projects the states on free atoms' orbitals, made orthogonal by Löwdin's method, and our own script averages over energy, so counts and shares are approximate.", "A shell's centre is the mean energy of the middle 80% of its filled states, over all its element's atoms, and its marks are the means around their 10% and 90% points. Its count includes its share of the bonds, so a formally empty shell has one too.", "Energies are from the Fermi level, and states are counted down to −12 eV, or −17 for Sn 5s, Sn 5p, Bi 6s and Bi 6p. A shell may have gaps between its marks, so its centre is a mean and needn't be a level. Weight in a distant band can pull a mark far out, and the centre too.", "Densities of states are of both spins, and are converged to about 5%, except beside narrow peaks and in dips. Those at the Fermi level are averaged over about 0.1 eV, so beside a steep edge they take in its tail.", "The rest of the states lies in shells that aren't named, such as most elements' outer s, or in no orbital, as between the atoms. Most metals' empty p shells aren't projected on, so their neighbours' counts and shares take in part of that weight.", "The empty d shell of Sr is projected on for the shares, and not for the counts.", "The d shell of Sr is wide enough to take in part of the neighbours' states, so its weight at the Fermi level can be too high.", "These states are calculated without spin–orbit coupling, which would split Bi 6p and Sn 5p."], "values": {"filled_shells": {"Pd 4d": {"electrons_per_atom": 9.4, "centre_eV": -3.16, "lower_mark_eV": -4.4, "upper_mark_eV": -1.7}, "Sn 5s": {"electrons_per_atom": 1.5, "centre_eV": -7.53, "lower_mark_eV": -9.5, "upper_mark_eV": -2.1}, "Sn 5p": {"electrons_per_atom": 2.9, "centre_eV": -2.84, "lower_mark_eV": -6.1, "upper_mark_eV": -0.5}, "Bi 6s": {"electrons_per_atom": 1.7, "centre_eV": -11.37, "lower_mark_eV": -11.7, "upper_mark_eV": -6.6}, "Bi 6p": {"electrons_per_atom": 3.7, "centre_eV": -2.99, "lower_mark_eV": -4.8, "upper_mark_eV": -0.5}}, "states_at_the_fermi_level_per_eV_per_atom": 0.51, "mean_states_per_eV_per_atom_in_ranges_from_the_fermi_level": {"−1.5 to 0 eV": 0.57, "−0.3 to 0 eV": 0.5, "0 to 0.3 eV": 0.43, "0 to 1.5 eV": 0.36}, "shares_at_the_fermi_level_percent": {"Bi 6p": 28, "Pd 4d": 26, "Sr 4d": 18, "Sn 5p": 16, "Sn 5s": 4, "Bi 6s": 1, "the rest": 7}, "states_at_the_fermi_level_per_eV_per_atom_of_its_element": {"Sr 4d": 0.47, "Pd 4d": 0.33, "Sn 5s": 0.096, "Sn 5p": 0.41, "Bi 6s": 0.037, "Bi 6p": 0.71}}, "structure": {"origin_choice": 2, "cell": {"a": 4.701, "c": 10.969}, "sites": [["Sr", "2c", 0.25, 0.25, 0.2446], ["Pd", "2a", 0.75, 0.25, 0], ["Pd", "2c", 0.25, 0.25, 0.6193], ["Sn", "2b", 0.75, 0.25, 0.5], ["Bi", "2c", 0.25, 0.25, 0.8687]], "relaxed_in": "r²SCAN", "starting_structure": "a calculated one from the Open Quantum Materials Database"}, "ground_state": {"method": "r²SCAN", "program": "our DFT code", "energy_above_hull_meV_per_atom": 38, "magnetic_order": "none"}, "notes_on_the_results": {"notes": ["Within 1.5 eV of the Fermi level the density of states, per eV and atom and averaged over about 0.1 eV, is highest (0.84) at −1.00 eV. It stays above half of that from −1.53 to +0.23 eV, which reaches beyond those 1.5 eV. Within 1.5 eV of the Fermi level it is lowest (0.25) at the upper end of that range."]}, "run_times": {"this_property": ["Our DFT code, r²SCAN single point with density of states, 2 runs (10 atoms, 256 k-points, 1,176-point k-mesh for the density of states): 21 to 28 s each on 16 vCPUs (AMD EPYC).", "Of these, the runs added for the analysis of the shells (methods run: r²SCAN) used 5.6 vCPU-minutes.", "Of these, the runs added for the analysis of the Fermi level (methods run: r²SCAN) used 7.5 vCPU-minutes.", "A calculation may also rest on runs that weren't added for it."]}}